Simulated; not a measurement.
{"material": "amorphous Nb₄₅Ta₃₃Hf₂₂ oxide", "nominal_atomic_percent": {"Hf": 6.49, "Nb": 13.27, "O": 70.5, "Ta": 9.73}, "how_its_cells_were_made": "The learned potential PET-MAD-S 1.6 cooled 6 melts of about 100 atoms (starting temperature 4200 to 4500 K) at 91 to 99 K/ps, with its pressure corrected to DFT's, to 45% of their starting temperature, and then to 300 K in a few ps. VASP, in r²SCAN+rVV10 without spin, then relaxed each glass's atoms and volume at 0 K. Springs kept the hot anions from pairing. So fast a quench leaves more disorder than a real glass has, and the composition may really crystallise or unmix.", "cell": "Number 4 of 6. One cell's values scatter about the glass's.", "atoms_in_the_cell": {"Hf": 6, "Nb": 14, "O": 72, "Ta": 10}, "structure": {"method": "A learned potential's quench, last relaxed in r²SCAN+rVV10 by our DFT code.", "cubic_cell_side_angstrom": 11.452, "positions_angstrom": {"Hf": [[9.04, 10.47, 2.85], [3.61, 9.44, 5.84], [4.56, 8.57, 10.01], [8.95, 0.46, 5.97], [6.0, 4.29, 4.79], [2.93, 3.21, 0.37]], "Nb": [[6.49, 3.0, 11.2], [3.43, 8.89, 2.22], [2.81, 5.66, 5.98], [4.92, 0.32, 9.69], [9.02, 2.39, 3.53], [10.39, 5.48, 9.24], [1.75, 0.23, 9.97], [3.25, 0.74, 2.86], [6.38, 8.08, 3.72], [8.03, 6.27, 6.31], [1.05, 8.14, 9.99], [11.38, 9.99, 5.98], [7.03, 6.6, 9.77], [3.53, 5.72, 2.69]], "O": [[3.39, 10.58, 9.5], [2.9, 7.48, 5.87], [7.07, 5.05, 11.38], [10.6, 3.21, 2.82], [4.58, 8.85, 7.77], [2.76, 4.85, 4.09], [7.57, 10.61, 6.44], [5.39, 10.15, 11.01], [4.56, 7.35, 3.16], [3.54, 2.38, 2.1], [7.67, 10.81, 1.44], [3.5, 9.96, 3.94], [8.29, 1.74, 7.41], [5.58, 2.49, 5.66], [1.37, 0.92, 2.5], [2.7, 2.76, 6.71], [2.74, 7.74, 9.55], [1.09, 3.29, 1.21], [1.33, 1.44, 8.68], [9.07, 3.97, 9.07], [9.76, 6.01, 7.21], [2.27, 7.25, 2.65], [7.55, 4.28, 6.23], [0.79, 5.55, 5.66], [0.11, 8.1, 4.33], [1.53, 9.49, 2.19], [9.3, 6.47, 4.82], [5.94, 1.1, 11.25], [5.34, 6.79, 10.53], [9.15, 5.14, 1.61], [3.05, 5.13, 1.05], [6.7, 8.39, 9.14], [7.77, 3.92, 3.6], [5.61, 9.33, 2.36], [5.38, 0.7, 2.71], [11.15, 5.16, 10.92], [7.88, 9.1, 3.81], [6.69, 6.34, 4.89], [6.5, 2.94, 9.24], [10.95, 8.37, 6.82], [0.03, 4.12, 8.28], [5.65, 8.82, 5.43], [4.61, 5.12, 5.92], [0.58, 7.87, 0.29], [8.94, 6.55, 10.0], [7.39, 2.94, 1.36], [7.11, 6.83, 2.32], [10.21, 10.65, 4.62], [7.67, 7.97, 6.88], [10.22, 9.06, 2.1], [3.68, 8.42, 0.47], [9.92, 0.84, 2.31], [10.55, 11.2, 7.07], [4.87, 3.63, 11.43], [0.47, 0.53, 11.35], [0.85, 9.95, 9.57], [4.38, 1.5, 8.32], [6.16, 10.91, 8.64], [1.74, 10.24, 6.17], [3.22, 1.15, 4.71], [8.13, 0.71, 4.04], [9.68, 2.33, 5.19], [5.41, 4.79, 2.87], [2.36, 3.68, 9.95], [2.48, 5.17, 7.74], [0.08, 6.06, 2.21], [10.26, 2.8, 0.35], [3.65, 10.83, 1.5], [7.01, 5.63, 8.19], [3.14, 1.25, 10.85], [0.09, 6.97, 8.9], [4.62, 11.12, 6.42]], "Ta": [[6.38, 9.42, 7.31], [1.74, 3.43, 8.27], [7.32, 5.04, 1.86], [10.93, 4.54, 1.28], [11.37, 1.62, 1.34], [0.35, 8.05, 2.27], [10.95, 6.84, 5.65], [4.15, 1.52, 6.32], [5.82, 11.0, 1.35], [7.76, 3.39, 7.95]]}}, "density": {"method": "The volume that VASP's r²SCAN+rVV10 gave after the learned potential's quench.", "known_error": "It was 4% from the measured density (root mean square) in 45 oxide glasses and dense films.", "g_per_cm3": 5.9}, "thermal_conductivity": {"method": "Calculated by the harmonic theory of Allen and Feldman, in r²SCAN+rVV10 without spin, by our plane-wave PAW DFT code. That relaxed the cell's atoms again at its volume, to 0.003 eV/Å, and found its force constants by perturbation theory, at 500 eV and Γ. They were interpolated to 4×4×4 wavevectors, with the long-ranged forces of the Born charges. A mode's diffusivity sums its couplings to the others by the heat flux, and we gave that sum's delta function a Gaussian's standard deviation of 1.1 meV, which is four spacings of the lower half of the modes. The modes have Bose–Einstein statistics, and the structure is frozen at every temperature. Anharmonicity, the long free paths of sound waves, any electrons' heat and a film's interfaces are left out.", "known_error": "It usually reads low, and it failed its check on films. For about 55 bulk oxide glasses at room temperature, it gave a median 0.8 of the measured value, and 0.65 to 1.1 for eight in ten. About a quarter of those were measured as diffusivities, which we multiplied by our own heat capacities. For 19 oxide and nitride films the median was 0.8 too, but that range was 0.5 to 1.6, and it predicted the changes between one laboratory's films no better than assuming none. In–Zn and In–Ga–Zn oxides read 0.45 to 0.75, and no oxide of Hf or Zr could be checked. Other temperatures are nearly unchecked, and the cold values can be much lower still, as Si₃N₄'s was at 100 K.", "at_300_k_w_per_m_k": 0.647, "along_x_y_and_z_at_300_k_w_per_m_k": [0.667, 0.648, 0.627], "by_temperature_w_per_m_k": {"100 K": 0.344, "150 K": 0.458, "200 K": 0.541, "250 K": 0.602, "300 K": 0.647, "400 K": 0.707, "500 K": 0.743, "600 K": 0.764}}, "dielectric_response": {"method": "Perturbation theory in r²SCAN+rVV10 by our DFT code, on a shifted 2×2×2 mesh, with the ions' part from the harmonic modes at Γ. One soft mode can dominate that part in a cell.", "known_error": "These weren't themselves checked against measurements. In 356 oxide cells both constants were a median 2% above those of a method in VASP, whose static constant erred by about 25% against measured oxides. That one was 1.6 to 1.8 times too high for five of nine films with much La or Zr, and only 0.4 to 0.6 of the four highest measured constants, those of Nb₂O₅, SrTa₂O₆, LaLuO₃ and a bismuth borate.", "electronic_dielectric_constant": 4.2, "static_dielectric_constant": 23.5, "mean_born_charges_e": {"Hf": 5.76, "Nb": 5.82, "O": -2.48, "Ta": 6.28}}, "run_times": ["r²SCAN+rVV10 relaxation, perturbation theory with a field and Allen–Feldman sums in our DFT code (102 atoms): 801 s on 16 vCPUs (AMD EPYC)."]}